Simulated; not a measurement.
{"formula": "Rb2NaEuCl6", "space_group": "Fm-3m", "property": "magnetic ordering temperature, exchange couplings and magnons", "method": {"name": "r²SCAN+U (U = 5.4 eV on Eu) linear response, with a classical Monte Carlo", "program": "The DFT code and UppASD 6.0.2", "known_error": "Our tests had too few crystals with such spins to give its error."}, "notes": ["These values belong to the calculated collinear order, which may well not be the real one, and another order would have others.", "The spins are turned slightly, with all the electrons free to relax, and the energy is mapped on E = −Σ J e·e over pairs of unit vectors, so a positive J favours parallel spins.", "The response is on a k-mesh of 64 points, with 112 empty bands and a smearing of 0.05 eV.", "The Curie–Weiss temperature is much rougher than an ordering temperature, and can have the wrong sign where couplings compete.", "With the same couplings, quantum spins S would have mean-field and Curie–Weiss temperatures (S + 1)/S times as large as these classical ones.", "The model leaves out the spins' dipolar energy, which matters where they order at a few kelvin.", "With a U the couplings and magnons may still be too strong. Classical spins order too low, which can hide that in the temperature.", "The remaining notes are on the crystal's structure and ground state.", "r²SCAN puts Eu's filled 4f levels too high, which narrows the gap of a compound of divalent Eu or closes it, and its volume can be 5% too small. It also binds trivalent Eu too weakly, by about 0.6 eV for each Eu atom beyond its usual error, in our test against measurement.", "Beside the open 4f shell of trivalent Ce, Eu or Yb, the gap in r²SCAN+rVV10 usually opens at the 4f levels, and was 4 to 8 times too narrow in our tests on five oxides.", "r²SCAN+rVV10 can choose the wrong magnetic order, or give one to a crystal that really has none."], "caution": "Some of these results are doubtful; see the notes after them.", "structure": {"cell": {"a": 10.631}, "sites": [["Rb", "8c", 0.25, 0.25, 0.25], ["Na", "4a", 0, 0, 0], ["Eu", "4b", 0.5, 0.5, 0.5], ["Cl", "24e", 0.2503, 0, 0]], "relaxed_in": "r²SCAN+rVV10", "starting_structure": "a calculated one from the Materials Project"}, "values": {"curie_temperature_K": null}, "ground_state": {"method": "r²SCAN+rVV10", "program": "dft", "energy_above_hull_meV_per_atom": 40, "magnetic_order": "ferromagnetic", "kind_of_order_is_decided_in_this_method": false}, "notes_on_the_results": {"notes": ["None of the figures below is given as a value, since its Eu has the moment of the trivalent ion, whose real orbital moment cancels its spin, so that the real crystal may lack the model's spins on Eu.", "In this calculation it is an insulator. Its spins are Eu 5.99 μB, with what they induce around them.", "The chief couplings in meV, each with the first atom's number of such neighbours: Eu–Eu −0.01 (12 at 7.52 Å).", "All of one atom's couplings add up to: Eu −0.08 meV. The model fades them out between 7 and 14 Å, and each sum is of the faded ones, though the chief couplings are given whole. Pairs that the crystal's symmetry relates have different couplings in this order, which no Heisenberg model on a rigid lattice would give. One cause may be that the order strains the cell, so that the pairs' lengths differ from those listed by up to 0.04 Å. The couplings are therefore averaged, and then add up to: Eu −0.08 meV.", "Cooled in UppASD, the model ends in another collinear order, 0.05 meV per spin below this order. In that state the Eu–Eu pairs at 7.52 Å that are parallel in this order have a mean cosine of −0.33, and the Eu–Eu pairs at 13.02 Å that are parallel in this order have a mean cosine of −0.33. That is for the averaged couplings. With those that were calculated, a small turn lowers this order's energy markedly, so a canted state or another order may lie lower.", "In a classical Monte Carlo (UppASD) the cooled state orders at 0.04 K, against 0.11 K in mean field. That state isn't the collinear order that was calculated. Couplings from small turns may not hold so far from the calculated order, so they suggest only that turning some spins would lower it. In one direction the order has next to no stiffness, so the Monte Carlo's figure depends much on the shape of the sample that was simulated, and isn't given as a value. The Curie–Weiss temperature is −0.31 K for these classical spins.", "In our tests this response put near neighbours' couplings up to about 4 meV too far in favour of the order that it started from. With couplings as weak as these, that can decide whether the order is stable, and raise its temperature and its magnons' energies and speeds.", "The remaining notes are on the crystal's structure and ground state.", "Its Eu has a moment of about 6 μB, which marks it as trivalent, or nearly so. The real trivalent ion has no moment in its ground state, since its orbital moment, which is left out here, cancels its spin. r²SCAN+rVV10 also puts its one empty majority-spin 4f level at or just above the Fermi level, which closes any real gap or makes it far too narrow.", "The magnetic order is undecided, since the lowest states are too close to rank with confidence. The spins lie 7.5 Å or more apart and hardly couple, so they would be paramagnetic at all but the lowest temperatures.", "A distortion to a lower symmetry strains the crystal by up to 1.2% and shifts atoms by up to 0.04 Å, which is averaged out in the structure that is given."]}, "run_times": {"this_property": ["r²SCAN+U single point (10 atoms, 4×4×4 k-mesh, spin-polarised, light settings): 19 s on 4 vCPUs (Intel Xeon).", "r²SCAN+U single point with exchange couplings (10 atoms, 4×4×4 k-mesh, spin-polarised): 1.7 min on 16 vCPUs (Intel Xeon).", "UppASD, classical Heisenberg Monte Carlo temperature scan with the model's ground state (1 spin and 21 couplings per cell, supercells of some thousands of spins): 26 s on 16 vCPUs (AMD EPYC).", "Together these used 35 vCPU-minutes."]}}